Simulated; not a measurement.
{"formula": "Rb2AgHgF6", "space_group": "Fm-3m", "property": "magnetic ordering temperature, exchange couplings and magnons", "method": {"name": "r²SCAN linear response, with a classical Monte Carlo", "program": "The DFT code and UppASD 6.0.2"}, "notes": ["These values belong to the calculated collinear order, which may well not be the real one, and another order would have others.", "The spins are turned slightly, with all the electrons free to relax, and the energy is mapped on E = −Σ J e·e over pairs of unit vectors, so a positive J favours parallel spins.", "The model leaves out anisotropy, which can hold a collinear order against a small gain.", "The Curie–Weiss temperature is much rougher than an ordering temperature, and can have the wrong sign where couplings compete.", "A coupling's neighbours are the number of such pairs that an atom of its first site has, on average.", "The values leave out spin–orbit coupling.", "The remaining notes are on the crystal's structure and ground state.", "Without a U, r²SCAN can turn an insulating oxide or halide with moments into a metal.", "r²SCAN can give a metal moments that are too large, or that the real one lacks, and can choose the wrong order."], "caution": "Some of these results are doubtful; see the notes after them.", "values": {"neel_temperature_K": null, "mean_field_temperature_K": null, "curie_weiss_temperature_K": 41, "model_keeps_the_order": false, "magnon_bandwidth_meV": null, "mean_spins_with_what_they_induce_μB": {"Ag": 0.73}, "chief_couplings": [{"pair": "Ag–Ag", "distance_Å": 6.29, "neighbours": 12, "spins": "half opposed", "J_meV": 3.12}, {"pair": "Ag–Ag", "distance_Å": 8.89, "neighbours": 6, "spins": "opposed", "J_meV": -4.72}, {"pair": "Ag–Ag", "distance_Å": 10.89, "neighbours": 18, "spins": "67% opposed", "J_meV": 0.2}, {"pair": "Ag–Ag", "distance_Å": 10.89, "neighbours": 6, "spins": "parallel", "J_meV": 0.07}, {"pair": "Ag–Ag", "distance_Å": 12.58, "neighbours": 6, "spins": "parallel", "J_meV": -0.56}, {"pair": "Ag–Ag", "distance_Å": 12.58, "neighbours": 6, "spins": "parallel", "J_meV": -0.21}, {"pair": "Ag–Ag", "distance_Å": 17.79, "neighbours": 6, "spins": "parallel", "J_meV": 0.62}]}, "structure": {"cell": {"a": 8.895}, "sites": [["Rb", "8c", 0.25, 0.25, 0.25], ["Ag", "4a", 0, 0, 0], ["Hg", "4b", 0.5, 0.5, 0.5], ["F", "24e", 0.2475, 0, 0]], "relaxed_in": "r²SCAN", "starting_structure": "a calculated one from the Open Quantum Materials Database"}, "ground_state": {"method": "r²SCAN", "program": "dft", "energy_above_hull_meV_per_atom": 24, "magnetic_order": "antiferromagnetic"}, "notes_on_the_results": {"notes": ["An oxide or a halide without a gap is often a false metal, whose couplings can be far from the real crystal's.", "In this calculation it is a metal. Divalent silver is like divalent copper, for which KCuF₃ came out over four times too warm, and it has hardly been tested here.", "All of one atom's couplings add up to: Ag +23.2 meV. In such a sum each counts as positive where it favours this order. The model fades them out between 12 and 24 Å, and each sum is of the faded ones, though the chief couplings are given whole. Pairs that the crystal's symmetry relates have different couplings in this order, which no Heisenberg model on a rigid lattice would give. The couplings are therefore averaged, and then add up to: Ag +25.7 meV. In the model, parallel spins lie 7.6 meV per spin above this order, with the structure held.", "In the model this order is stable against every small turn, so no spiral, canting or other order lies lower. That is for the averaged couplings. With those that were calculated, a small turn lowers this order's energy markedly, so a canted state or another order may lie lower.", "In a classical Monte Carlo (UppASD) it orders at 61 K, against 100 K in mean field. Moments this small change their size as they turn, which the model leaves out, so the temperatures may be wrong by a factor of two or more. Couplings that oppose this order cancel 51% of those that favour it. The Monte Carlo's figure is sensitive to errors in that share.", "Magnons, by UppASD's linear spin-wave theory without anisotropy: their band is 92 meV wide, and long waves travel at 34 km/s in the fastest direction. The long waves' speed in the slowest direction couldn't be settled. The higher magnons would be broadened by the electrons' spin flips. The model holds these small moments at a fixed size, so its magnons may be far off.", "Since the couplings that were calculated leave this order far from stable, neither its ordering temperatures nor its magnons count as values.", "The response is on a k-mesh of 256 points, with a smearing of 0.1 eV.", "A metal's distant couplings converge slowly. In our test on 142 metals of up to 16 atoms, by the force theorem, a k-mesh 1.5 times as fine, with the couplings faded out by 36 Å, changed the mean-field temperature by a median 1%. It changed those stiffnesses and magnon speeds that we would give as values by a median 3%, and one in ten by over 14%, and it reversed the order's stability against small turns in 9 of the metals.", "The remaining notes are on the crystal's structure and ground state.", "The Ag ions lie on a symmetry axis and, by a rough count from the net moment, may have their d level partly filled. Uniform strains that split it led to no clearly lower state, but no run started from a Jahn–Teller distortion that alternates from ion to ion. So r²SCAN could have missed a gap that needs such a distortion, or an order of the orbitals or charges."]}, "run_times": {"this_property": ["r²SCAN single point (20 atoms, 49 k-points, spin-polarised, light settings): 26 s on 4 vCPUs (Intel Xeon).", "r²SCAN single point with exchange couplings (20 atoms, 256 k-points, spin-polarised): 4.1 min on 16 vCPUs (Intel Xeon).", "UppASD, classical Heisenberg Monte Carlo temperature scan with the model's ground state and spin waves (2 spins and 320 couplings per cell, supercells of some thousands of spins): 5.8 min on 2 vCPUs (AMD EPYC).", "Together these used 78 vCPU-minutes."]}}